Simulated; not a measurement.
{"formula": "KNbO3", "space_group": "Pm-3m", "property": "relaxed structure and ground state", "method": {"name": "r²SCAN+rVV10", "program": "dft", "in_general": "The crystal is relaxed with density functional theory in a plane-wave PAW code, using r²SCAN+rVV10, with spin. That is r²SCAN, a meta-GGA functional, with the nonlocal rVV10 term for dispersion forces. DFT starts from a learned potential's guess (PET-MAD or PET-OMat) where that lies near the starting structure, and from the starting structure too where the guess goes far. A few collinear magnetic orders are tried wherever a moment survives, and the relaxation keeps the starting symmetry unless such an order lowers it. All this is at 0 K, for perfectly ordered crystals, without zero-point energy, spin–orbit coupling or a Hubbard U."}, "structure": {"cell": {"a": 3.987}, "sites": [["K", "1a", 0, 0, 0], ["Nb", "1b", 0.5, 0.5, 0.5], ["O", "3c", 0, 0.5, 0.5]], "relaxed_in": "r²SCAN+rVV10", "starting_structure": "a calculated one from the Materials Project", "before_relaxation": {"space_group": "Pm-3m", "cell": {"a": 4.09}, "sites": [["K", "1a", 0, 0, 0], ["Nb", "1b", 0.5, 0.5, 0.5], ["O", "3c", 0, 0.5, 0.5]]}}, "values": {"volume_Å3_per_atom": 12.68, "density_g_per_cm3": 4.72, "formation_energy_eV_per_atom": -2.825, "cohesive_energy_eV_per_atom": 6.07, "band_gap_eV": 1.95, "least_direct_gap_eV": 2.63, "magnetic_order": "none"}, "measured": ["Measured at an unlisted temperature, in space group Amm2: a = 3.971 Å, b = 5.697 Å and c = 5.720 Å (Katz and Megaw, Acta Crystallographica, 1967; COD 2310011). The relaxed volume is 2.0% smaller. The relaxed crystal is more symmetric than the measured one: its cell's shape differs by strains of up to 1.1%, and its atoms are displaced by up to 0.12 Å."], "notes_on_the_results": {"notes": ["Relaxed KNbO₃: space group Pm-3m, 5 atoms in the primitive cell, 12.68 Å³ per atom, 4.72 g/cm³", "Neighbours: K has 12 O at 2.82 Å [KO₁₂ cuboctahedron]. Nb has 6 O at 1.99 Å [NbO₆ octahedron]. O has 2 Nb at 1.99 Å (180° apart) and 4 K at 2.82 Å. The shortest K–Nb distance is 3.45 Å, K–K 3.99 Å and Nb–Nb 3.99 Å.", "Formation energy: −2.825 eV per atom, from bcc K (space group Im-3m), bcc Nb (space group Im-3m) and O₂ molecules.", "Magnetism: no moments survive from a start with parallel spins.", "Band gap (r²SCAN+rVV10): 1.95 eV, indirect, from R to Γ. The least direct gap is 2.63 eV, at Γ."]}, "run_times": {"this_calculation": ["The learned potential PET-MAD, first guess at the structure, which DFT may not use (5 atoms): 11 s on 4 vCPUs (AMD EPYC).", "r²SCAN+rVV10 single point, 2 runs (5 atoms): 2 s (686 k-points) and 5 s (128 k-points, spin-polarised) on 4 vCPUs.", "r²SCAN+rVV10 relaxation (5 atoms, 128 k-points, 4 steps): 6 s on 4 vCPUs (Intel Xeon).", "r²SCAN+rVV10 single point with band energies, 2 runs (5 atoms, 128 k-points): 2 s (bands at 44 k-points) and 2 s (bands at 4 k-points) on 4 vCPUs.", "Together these used 1.9 vCPU-minutes."]}}